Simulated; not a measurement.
{"what": "The passage of one In atom through monolayer 1T-PtSe₂ with no defect.", "series": ["Metals through monolayer 1T-PtSe₂ with no defect (the metal changes)", "In through openings in monolayer 1T-PtSe₂ (the opening changes)", "In through sheets with no defect (the sheet changes)"], "method": "Plane-wave PAW DFT in our DFT code, with a smooth cutoff about 570 eV, Gaussian smearing of 0.01 eV, a dipole correction and a search for lower electronic states at each minimum and top. Structures, and every value that names no other method, are from r²SCAN+rVV10 on Γ alone, at its own lattice constant. The values of HSE06+rVV10, rev-vdW-DF2, RPBE are single points at those structures, and not their own minima or saddles. HSE06's rVV10 has our DFT code's own fitted damping. RPBE has no dispersion. Each value under energies includes the change that r²SCAN+rVV10 gave on a Γ-centred 3×3 k-mesh. The periodic cell is neutral, with one guest, and the sheet free-standing, with no substrate, metal film or field. Energies are static, with no zero-point or thermal terms, and with collinear spin and no spin–orbit coupling.", "search": "The learned potential PET-MAD-S 1.6 proposed the structures: it dropped the atom on up to ten spots of each face (or of one, where they're alike) and put it at 16 random places in the sheet, all within 2.4 Å of the cell's middle, and relaxed 8 ways through, of which 3 had their minima relaxed in DFT. The minima and tops given here were then relaxed in r²SCAN+rVV10, with every atom free and the cell fixed, the tops by a climbing elastic band. The atom was also dropped on any of the usual sites that those lacked in r²SCAN+rVV10 itself. The path is the lowest over all those hops, which may be joined through copies by symmetry. Hops that looked far lower than the highest weren't climbed. No path was tried on which the atom stays behind in place of one of the sheet's, so a lower route may exist.", "lab_check": "The barriers are unchecked, as we found no measured one for a metal's passage through a known opening. Against related measurements, mostly on supported sheets or bulk crystals, r²SCAN+rVV10 missed two of our marks. Taking a top under the free atom's energy plus 0.3 eV as passable, it gave 4 of 5 reported outcomes (3 of them inferred with DFT's help), but not the only one that was blocked, Au at bilayer silica. For K on graphene it gave a binding 46% (0.46 eV) stronger, and a height just over 7% lower, than those on graphite, against marks of 25% and 7%. It met our marks on 6 bond lengths in graphene's holes (1.2% off on average; 4 are EXAFS fits of N-doped carbon powders) and on adatoms' sites and magnetism (5 of 6 right, but not Co's site).", "known_errors": "The search can miss a lower path or minimum. A second one, with other random starts and twice the effort, moved 5 of 58 random cases' barriers by over 0.1 eV: one down by 0.4 eV (53%), and four up by 8 to 14%. Another learned potential led DFT to a barrier over 0.1 eV lower in 2 of 27 (by 4 to 5%), and to such a deeper minimum in 1 of 28 (by 7% of its binding). Cells about twice as large moved 10 barriers by 0.05 eV on average (1.5% of their mean, but 45% of the smallest), and their binding energies by up to 7%, though the cases that depend most on the k-mesh weren't among them. In 4 cases VASP, on the same structures, differed by up to 0.02 eV in the barrier (at most 8%) and up to 0.13 eV in the binding energy (29% of that one).", "definitions": "A minimum counts if the guest has pulled none of the sheet's atoms from its place, or else only where no other was found. A landing is the lowest such one that an atom dropped from that side relaxed into, which can lie within the sheet, or at which the proposed paths stopped at over 1.8 Å from the middle on that side, if the way from there has the same top. A barrier is the path's top over that landing, so it leaves out the energy to get away again afterwards. The binding energy is the free atom's and the empty sheet's, less that of the deepest minimum that counts, which needn't lie on the path. A height is over the sheet's middle plane, as that lies about the atom. The solid metal is tetragonal In.", "doubts": ["Some of these results are doubtful; see the notes after them."], "empty_sheet": {"cell": "Pt16Se32", "unstrained_lattice_constant_A": 3.684, "faces_are_alike": true, "widest_straight_channel_radius_to_the_nuclei_A": 1.22, "cell_moment_muB": {"r²SCAN+rVV10": 0.0, "HSE06+rVV10": 0.0, "rev-vdW-DF2": 0.0, "RPBE": 0.0}, "highest_filled_and_lowest_empty_level_from_the_upper_vacuum_eV": {"r²SCAN+rVV10": [-5.87, -4.3], "HSE06+rVV10": [-6.06, -4.14]}}, "free_atom_moment_muB": {"r²SCAN+rVV10": 1.0, "HSE06+rVV10": 1.0, "rev-vdW-DF2": 1.0, "RPBE": 1.0}, "outcome": "A trap lies on the path, out of which the atom has to climb about 2.0 eV in r²SCAN+rVV10, more than the barrier from above. In its deepest minimum the guest has opened a bond of the sheet, and pushed one Pt 1.5 Å from its site. That minimum still counts, as each atom keeps at least half of its bonds.", "energies": {"barrier_from_above_eV": {"r²SCAN+rVV10": 1.77, "HSE06+rVV10": 1.83, "rev-vdW-DF2": 2.0, "RPBE": 2.11}, "binding_energy_eV": {"r²SCAN+rVV10": 1.97, "HSE06+rVV10": 1.95, "rev-vdW-DF2": 1.59, "RPBE": 0.99}, "top_over_the_free_atom_eV": {"r²SCAN+rVV10": 0.04, "HSE06+rVV10": 0.12, "rev-vdW-DF2": 0.34, "RPBE": 1.01}, "top_over_the_deepest_minimum_eV": {"r²SCAN+rVV10": 2.01, "HSE06+rVV10": 2.07, "rev-vdW-DF2": 1.93, "RPBE": 1.99}, "deepest_minimum_over_the_solid_metal_eV": {"r²SCAN+rVV10": 0.67}, "top_over_the_solid_metal_eV": {"r²SCAN+rVV10": 2.68}}, "agreement": {"barrier_from_above": "The 4 functionals span 0.34 eV (19% of r²SCAN+rVV10's value), and agree on the sign.", "binding_energy": "The 4 functionals span 0.98 eV (50% of r²SCAN+rVV10's value), and agree on the sign.", "top_over_the_free_atom": "The 4 functionals span 0.97 eV, and agree on the sign."}, "landing_from_above": {"height_A": 3.37, "nearest_neighbours_A": {"Se": [2.9, 2.9, 3.08]}, "guest_hirshfeld_moment_muB": 0.08, "guest_bader_charge_e": 0.62, "largest_move_of_a_sheet_atom_A": 0.07, "cell_moment_muB": {"r²SCAN+rVV10": 1.0, "HSE06+rVV10": 1.0, "rev-vdW-DF2": 1.0, "RPBE": 1.0}, "about_the_moments": "On the finer k-mesh r²SCAN+rVV10 gives the cell 0.77 μB, so these moments, and the splitting of any levels, come partly from the coarser one.", "highest_filled_and_lowest_empty_level_from_the_upper_vacuum_eV": {"r²SCAN+rVV10": [-4.34, -4.13], "HSE06+rVV10": [-4.42, -3.97]}}, "deepest_minimum": {"height_A": 0.99, "nearest_neighbours_A": {"Se": [2.56, 2.56, 2.56], "Pt": [2.58]}, "guest_hirshfeld_moment_muB": 0.01, "guest_bader_charge_e": 1.12, "sheet_bonds_opened": ["Pt–Se from 2.51 to 4.07 Å", "Pt–Se from 2.51 to 4.07 Å", "Pt–Se from 2.51 to 3.88 Å"], "largest_move_of_a_sheet_atom_A": 1.54, "cell_moment_muB": {"r²SCAN+rVV10": 1.0, "HSE06+rVV10": 1.0, "rev-vdW-DF2": 1.0, "RPBE": 1.0}, "highest_filled_and_lowest_empty_level_from_the_upper_vacuum_eV": {"r²SCAN+rVV10": [-5.26, -4.8], "HSE06+rVV10": [-5.51, -4.62]}}, "top_of_the_path": {"height_A": -0.49, "nearest_neighbours_A": {"Pt": [2.53], "Se": [2.54, 2.54, 2.57]}, "guest_hirshfeld_moment_muB": 0.0, "guest_bader_charge_e": 1.15, "sheet_bonds_opened": ["Pt–Se from 2.51 to 4.01 Å", "Pt–Se from 2.51 to 3.43 Å", "Pt–Se from 2.51 to 4.49 Å", "Pt–Se from 2.51 to 3.96 Å", "Pt–Se from 2.51 to 3.34 Å"], "sheet_bonds_made": ["Pt–Pt from 3.68 to 2.57 Å", "Pt–Pt from 3.68 to 2.59 Å"], "largest_move_of_a_sheet_atom_A": 1.8, "cell_moment_muB": {"r²SCAN+rVV10": 1.0, "HSE06+rVV10": 1.0, "rev-vdW-DF2": 1.0, "RPBE": 1.0}, "highest_filled_and_lowest_empty_level_from_the_upper_vacuum_eV": {"r²SCAN+rVV10": [-5.27, -4.59], "HSE06+rVV10": [-5.66, -4.45]}, "energy_of_bending_the_sheet_alone_eV": 5.29}, "path": {"about": "From above to below, in r²SCAN+rVV10, without the finer mesh. Energies count from the landing from above, and the images' include the smearing's entropy.", "steps": [{"minimum_eV": 0.0, "height_A": 3.37, "nearest_neighbours_A": {"Se": [2.9, 2.9, 3.08]}}, {"hop": "a copy of another by symmetry", "top_eV": 1.08, "images_height_A": [3.37, 2.93, 2.38, 1.98, 1.87, 0.99], "images_eV": [0.0, 0.32, 1.08, 0.47, -0.29, -0.32], "images_cell_moment_muB": [1.0, 1.0, 1.0, 1.0, 1.0, 1.0]}, {"minimum_eV": -0.32, "height_A": 0.99, "nearest_neighbours_A": {"Se": [2.56, 2.56, 2.56], "Pt": [2.58]}}, {"hop": "climbed", "top_eV": 1.64, "images_height_A": [0.99, 0.6, 0.54, -0.49, -1.04, -0.77, -1.85, -2.4, -3.38], "images_eV": [-0.32, 0.7, 1.3, 1.64, 1.14, 0.39, -0.3, 1.08, 0.0], "images_cell_moment_muB": [1.0, 1.0, 1.0, 1.0, 1.0, 1.0, 1.0, 1.0, 1.0], "its_dips_relaxed": [{"minimum_eV": -0.32, "height_A": -0.99, "nearest_neighbours_A": {"Se": [2.56, 2.56, 2.56], "Pt": [2.58]}}]}, {"minimum_eV": 0.0, "height_A": -3.37, "nearest_neighbours_A": {"Se": [2.9, 2.9, 3.08]}}], "higher_paths_tops_eV": [1.78, 2.61]}, "structures": {"about": "Cartesian positions in Å, from r²SCAN+rVV10, of the guest and of 24 of the sheet's atoms about its way.", "cell": [[14.737, 0.0, 0.0], [-7.368, 12.763, 0.0], [0.0, 0.0, 17.0]], "empty": ["Pt -0.92 1.60 0.00", "Se 0.92 0.53 1.33", "Se -0.92 -0.53 -1.33", "Pt -2.76 4.79 0.00", "Se -0.92 3.72 1.33", "Se -2.76 2.66 -1.33", "Pt 0.92 -1.60 0.00", "Se 2.76 -2.66 1.33", "Se 0.92 -3.72 -1.33", "Pt 2.76 1.60 0.00", "Se 2.76 -0.53 -1.32", "Se 0.92 2.66 -1.33", "Se -6.45 0.53 1.33", "Pt -4.61 -4.79 0.00", "Pt -6.45 -1.60 0.00", "Se -4.61 -2.66 1.32", "Pt -4.61 1.60 0.00", "Se -2.76 0.53 1.33", "Se -4.61 -0.53 -1.33", "Se -4.61 3.72 1.33", "Pt -0.92 -4.79 0.00", "Pt -2.76 -1.60 0.00", "Se -0.92 -2.66 1.33", "Se -2.76 -3.72 -1.33"], "landing_from_above": ["In -0.92 1.44 3.40", "Pt -0.92 1.60 0.03", "Se 0.92 0.50 1.37", "Se -0.92 -0.52 -1.31", "Pt -2.78 4.78 0.01", "Se -0.92 3.74 1.36", "Se -2.74 2.65 -1.32", "Pt 0.92 -1.61 0.01", "Se 2.77 -2.66 1.33", "Se 0.92 -3.71 -1.32", "Pt 2.78 1.60 -0.02", "Se 2.76 -0.54 -1.32", "Se 0.90 2.65 -1.32", "Se -6.45 0.54 1.32", "Pt -4.60 -4.79 0.00", "Pt -6.45 -1.60 0.00", "Se -4.61 -2.66 1.33", "Pt -4.62 1.60 -0.02", "Se -2.77 0.50 1.37", "Se -4.60 -0.54 -1.33", "Se -4.63 3.71 1.32", "Pt -0.92 -4.79 -0.01", "Pt -2.76 -1.60 0.01", "Se -0.92 -2.65 1.35", "Se -2.76 -3.71 -1.32"], "deepest_minimum": ["In 0.92 -1.60 1.04", "Pt -0.95 1.66 0.07", "Se 0.91 0.90 1.61", "Se -1.17 -0.28 -1.50", "Pt -2.75 4.79 0.06", "Se -0.90 3.78 1.41", "Se -2.76 2.68 -1.28", "Pt 0.76 -1.69 -1.53", "Se 3.08 -2.86 1.61", "Se 1.02 -4.06 -1.49", "Pt 2.75 1.60 0.04", "Se 2.87 -0.47 -1.41", "Se 0.91 2.67 -1.27", "Se -6.46 0.53 1.32", "Pt -4.59 -4.78 0.01", "Pt -6.45 -1.59 -0.01", "Se -4.62 -2.65 1.33", "Pt -4.61 1.60 0.01", "Se -2.78 0.55 1.36", "Se -4.59 -0.52 -1.33", "Se -4.61 3.72 1.36", "Pt -0.91 -4.81 0.02", "Pt -2.77 -1.57 0.02", "Se -1.25 -2.85 1.58", "Se -2.73 -3.70 -1.31"], "top_of_the_path": ["In -2.75 -0.78 -0.68", "Pt -0.87 1.71 -0.04", "Se 0.92 0.58 1.31", "Se -0.48 -0.23 -1.68", "Pt -2.76 4.85 0.06", "Se -0.96 3.74 1.40", "Se -2.77 2.77 -1.34", "Pt 0.93 -1.54 -0.04", "Se 2.69 -2.60 1.39", "Se 0.91 -3.74 -1.25", "Pt 2.78 1.64 0.02", "Se 2.82 -0.50 -1.29", "Se 0.97 2.75 -1.31", "Se -6.44 0.59 1.32", "Pt -4.72 -4.85 0.19", "Pt -6.45 -1.54 -0.02", "Se -4.58 -2.62 1.27", "Pt -4.65 1.71 -0.03", "Se -2.76 0.74 1.40", "Se -5.04 -0.24 -1.66", "Se -4.56 3.74 1.40", "Pt -0.83 -4.84 0.17", "Pt -2.79 -3.31 -0.54", "Se -0.95 -2.60 1.24", "Se -2.70 -4.38 -2.55"]}, "notes_on_the_results": {"doubts": ["The finer k-mesh moved r²SCAN+rVV10's binding energy from 2.27 to 1.97 eV, so it probably depends on the cell's size too."]}, "run_times": ["relaxation with r²SCAN+rVV10 in our DFT code (3 atoms): 9 s on 8 vCPUs (AMD EPYC).", "starting structures, relaxed by the learned potential PET-MAD-S 1.6 (48 atoms): 30 s on 4 vCPUs (AMD EPYC).", "r²SCAN+rVV10 relaxations in our DFT code, with searches for lower electronic states, 15 runs (48 to 49 atoms): 60 to 450 s each on 16 vCPUs (AMD EPYC, Intel Xeon).", "a search for resting places and paths, by the learned potential PET-MAD-S 1.6 (49 atoms): 765 s on 8 vCPUs (Intel Xeon).", "r²SCAN+rVV10 climbing elastic band in our DFT code, with a search for lower electronic states at its top, 9 runs (49 atoms): 1,135 to 2,216 s each on 16 vCPUs (AMD EPYC, Intel Xeon).", "single points in our DFT code, with searches for lower electronic states, by r²SCAN+rVV10, rev-vdW-DF2, RPBE, 5 runs (1 to 49 atoms): 308 to 917 s each on 16 vCPUs (AMD EPYC).", "HSE06+rVV10 single point in our DFT code, started from r²SCAN+rVV10's, with searches for lower electronic states (49 atoms): 1,135 s on 16 vCPUs (Intel Xeon).", "HSE06+rVV10 single point in our DFT code, started from r²SCAN+rVV10's, with searches for lower electronic states, 3 runs (1 to 49 atoms): 29 to 37 s each on one H200.", "single points in our DFT code, with searches for lower electronic states, by r²SCAN+rVV10 (48 atoms): 790 s on 16 vCPUs (Intel Xeon).", "HSE06+rVV10 single point in our DFT code, started from r²SCAN+rVV10's, with searches for lower electronic states (48 atoms): 31 s on one H100.", "r²SCAN+rVV10 relaxation of the solid metal in our DFT code (1 atoms): 37 s on 8 vCPUs (AMD EPYC)."]}